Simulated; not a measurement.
{"what": "The passage of one S atom through monolayer 1H-WSe₂ with one Se vacancy in the upper face.", "series": ["Non-metal atoms through monolayer 1H-WSe₂ with one Se vacancy in the upper face (the atom changes)", "S atoms through openings in monolayer 1H-WSe₂ (the opening changes)", "S atoms through sheets with one chalcogen vacancy in the upper face (the sheet changes)"], "method": "Plane-wave PAW DFT in VASP 6.6.1, with Gaussian smearing of 0.01 eV, and a correction of the energy for the cell's dipole. Structures, and every value that names no other method, are from r²SCAN+rVV10 on Γ alone, at its own lattice constant. Structures, paths and vibrations are on quicker settings (450 eV, coarser grids and softer datasets), and the values under energies are single points at 500 eV. At each minimum and top the next lower total moment was tried too. So was the next higher, if the free guest and the empty sheet have that much, if moments were opposed, or if the gap for turning a spin was under 1.2 eV. Where a low-lying state had two or more unpaired electrons on separate atoms, one start with those opposed was tried as well. The values of HSE06+D3(BJ), rev-vdW-DF2, RPBE+D3(0) are single points at those structures, from r²SCAN+rVV10's lowest spin state and any of another total within 0.4 eV, and not their own minima or saddles. D3 is added by the library dftd3, with no three-body term. Each value under energies includes the change that r²SCAN+rVV10 gave on a shifted 2×2 k-mesh. The periodic cell is neutral, with one guest, and the sheet free-standing, with no substrate or field. Spin is collinear, with no spin–orbit coupling. Energies are static, with no zero-point or thermal terms, except where they say so.", "search": "The learned potential PET-MAD-S 1.6 proposed the structures: it dropped the atom on up to ten spots of each face (or of one, where they're alike) and put it at 16 random places in the sheet, all within 2.5 Å of the defect's middle, and relaxed 13 ways through, of which 3 had their minima relaxed in DFT. The minima and tops given here were then relaxed in r²SCAN+rVV10, with every atom free and the cell fixed, by our own optimiser. A hop's images were roughly relaxed across it, each with a spring to its proposed place, and its saddle was then converged with no spring. A saddle's order was tested only in the guest's own vibrations. The atom was also dropped into the widest channel in r²SCAN+rVV10 itself, and straight over the potential's best landing if that lay within the sheet and no other drop had reached it. The path is the lowest over all those hops, which may be joined through copies by symmetry. Hops that looked far lower than the highest weren't climbed. No path was tried on which the atom stays behind in place of one of the sheet's, or carries one away, so a lower route may exist.", "lab_check": "This kind missed its only measured barrier: r²SCAN+rVV10 gives 4.2 eV for H through flat graphene, four times the 1.0 eV that one lab infers for it (Sun et al., arXiv:1912.09220), perhaps of another process. H's binding to graphene is within 3% of a value inferred from its lifetime on graphite, and Si's bond in graphene's vacancy within 4% of its imaged length. Six of seven observed sites or moments are right. The exception is H on h-BN, which is seen on B in a thin film, and here rests unbonded. Nothing is checked for the chalcogenides, or for a barrier at a defect.", "known_errors": "The search can miss a lower path or minimum. Two random cases that were searched again, harder and from another seed, gave the same within 1 meV, which is too few to say how often. The cell's size is still untested for atoms. The other functionals are at the main one's lattice constant, so part of their spread is strain. In graphene and h-BN, RPBE gains about 0.8 eV for each Å by which the sheet's bonds lengthen in all, which can be most of a low barrier, and rev-vdW-DF2 a third of that. ", "definitions": "A minimum counts if the guest has pulled none of the sheet's atoms from its place and lies within 3.3 Å of the defect's axis, or else only where no other was found. A landing is the lowest such one that an atom dropped from that side relaxed into, which can lie within the sheet, or any lower one on the paths at over 2.2 Å from the middle on that side, if the way from there has the same top. A barrier is the path's top over that landing, so it leaves out the energy to get away again afterwards. The binding energy is the free atom's and the empty sheet's, less that of the deepest minimum that counts, which needn't lie on the path. A height is over the sheet's middle plane, as that lies about the atom.", "empty_sheet": {"cell": "W27Se53", "lattice_constant_A": 3.304, "faces_are_alike": false, "widest_straight_channel_radius_to_the_nuclei_A": 1.82, "cell_moment_muB": 0, "gap_between_the_cells_levels_at_Γ_eV": {"r²SCAN+rVV10": 1.35, "HSE06+D3(BJ)": 1.74}, "about": "It was relaxed from the lowest form that an earlier search, in our DFT code, had found from starts near the plain cut. One whose atoms have hopped to other sites could be lower.", "largest_move_as_the_opening_relaxed_A": 0.2}, "free_atom_moment_muB": {"r²SCAN+rVV10": 2.0, "HSE06+D3(BJ)": 2.0, "rev-vdW-DF2": 2.0, "RPBE+D3(0)": 2.0}, "outcome": "In r²SCAN+rVV10 the top lies 0.8 eV over the free atom, so a landed atom leaves the sheet more easily than it passes, unless leaving has as high a barrier, which wasn't calculated.", "energies": {"barrier_from_above_eV": {"r²SCAN+rVV10": 7.2, "HSE06+D3(BJ)": 7.55, "rev-vdW-DF2": 6.75, "RPBE+D3(0)": 6.7}, "barrier_from_below_eV": {"r²SCAN+rVV10": 2.39, "HSE06+D3(BJ)": 2.41, "rev-vdW-DF2": 2.08, "RPBE+D3(0)": 2.33}, "binding_energy_eV": {"r²SCAN+rVV10": 6.4, "HSE06+D3(BJ)": 6.86, "rev-vdW-DF2": 6.42, "RPBE+D3(0)": 6.0}, "top_over_the_free_atom_eV": {"r²SCAN+rVV10": 0.8, "HSE06+D3(BJ)": 0.69, "rev-vdW-DF2": 0.34, "RPBE+D3(0)": 0.7}, "deepest_minimum_over_an_adatom_on_the_perfect_sheet_eV": {"r²SCAN+rVV10": -4.78, "HSE06+D3(BJ)": -5.13, "rev-vdW-DF2": -4.63, "RPBE+D3(0)": -4.32}, "top_over_an_adatom_on_the_perfect_sheet_eV": {"r²SCAN+rVV10": 2.42, "HSE06+D3(BJ)": 2.42, "rev-vdW-DF2": 2.13, "RPBE+D3(0)": 2.38}}, "agreement": {"barrier_from_above": "The 4 functionals span 0.85 eV (12% of r²SCAN+rVV10's value), and agree on the sign.", "binding_energy": "The 4 functionals span 0.86 eV (13% of r²SCAN+rVV10's value), and agree on the sign.", "top_over_the_free_atom": "The 4 functionals span 0.46 eV (57% of r²SCAN+rVV10's value), and agree on the sign."}, "the_guest's_vibrations_per_cm": {"about": "Harmonic, and negative where imaginary. The sheet is held still, so the top's lowest, which is taken as the one along the path, can be real. Those under about 100, or 200 for H, are within the noise.", "at_the_landing_from_above": [326, 331, 366], "at_the_top": [87, 231, 413]}, "what_zero_point_energy_would_add_to_the_barrier_eV": -0.02, "rates": {"about": "Passages a second of an atom at the upper landing, by harmonic transition-state theory with no tunnelling: the prefactor times exp(−barrier/kT). The prefactor has only the guest's own vibrations and zero-point energy, with the sheet held still and soft or imaginary modes taken as at least 50 cm⁻¹, so it's rough, by a factor of ten or more. It leaves out getting away on the far side, and the atom's leaving, pairing or etching the sheet by easier ways.", "at_25_C": {"log10_of_the_prefactor_per_s": 13.1, "log10_of_the_rate_per_s": {"r²SCAN+rVV10": -108.6, "HSE06+D3(BJ)": -114.5, "rev-vdW-DF2": -101.0, "RPBE+D3(0)": -100.1}, "spread_in_decades": 14.4}, "at_400_C": {"log10_of_the_prefactor_per_s": 13.1, "log10_of_the_rate_per_s": {"r²SCAN+rVV10": -40.8, "HSE06+D3(BJ)": -43.4, "rev-vdW-DF2": -37.4, "RPBE+D3(0)": -37.1}, "spread_in_decades": 6.4}}, "landing_from_above": {"height_A": 1.49, "nearest_neighbours_A": {"W": [2.4, 2.41, 2.41]}, "moment_in_the_guest's_paw_sphere_muB": 0.0, "guest_bader_charge_e": -0.77, "largest_move_of_a_sheet_atom_A": 0.14, "cell_moment_muB": 0, "gap_between_the_cells_levels_at_Γ_eV": {"r²SCAN+rVV10": 1.67, "HSE06+D3(BJ)": 2.02}}, "landing_from_below": {"height_A": -3.77, "nearest_neighbours_A": {"Se": [2.09]}, "moment_in_the_guest's_paw_sphere_muB": 0.0, "guest_bader_charge_e": -0.42, "largest_move_of_a_sheet_atom_A": 0.15, "cell_moment_muB": 0, "gap_between_the_cells_levels_at_Γ_eV": {"r²SCAN+rVV10": 1.27, "HSE06+D3(BJ)": 1.66}}, "top_of_the_path": {"height_A": -2.46, "nearest_neighbours_A": {"Se": [2.16], "W": [2.48]}, "moment_in_the_guest's_paw_sphere_muB": 0.0, "guest_bader_charge_e": -0.52, "largest_move_of_a_sheet_atom_A": 1.31, "sheet_bonds_opened": ["Se–W from 2.50 to 3.01 Å", "Se–W from 2.50 to 3.70 Å"], "cell_moment_muB": 0, "gap_between_the_cells_levels_at_Γ_eV": {"r²SCAN+rVV10": 0.5, "HSE06+D3(BJ)": 0.91}, "energy_of_deforming_the_sheet_alone_eV": 4.0}, "path": {"about": "From above to below, in r²SCAN+rVV10 on the quicker settings and the coarser mesh. Energies count from the landing from above, and the images' include the smearing's entropy. Images are only roughly relaxed, on springs, and can lie a few per cent over a saddle. Of two humps in a hop that mirror each other only one was climbed.", "steps": [{"minimum_eV": 0.0, "height_A": 1.49, "nearest_neighbours_A": {"W": [2.4, 2.41, 2.41]}}, {"hop": "climbed", "top_eV": 6.02, "images_height_A": [1.49, 1.16, 0.74, 0.24, -0.2, -0.94, -1.11, -1.43, -1.54], "images_eV": [0.0, 0.86, 3.5, 5.24, 6.02, 5.99, 5.6, 4.24, 3.93], "images_cell_moment_muB": [0.0, 0.0, 0.0, 0.0, 0.0, 0.0, 0.0, 0.0, 0.0]}, {"minimum_eV": 3.93, "height_A": -1.54, "nearest_neighbours_A": {"Se": [2.12], "W": [2.35, 2.35, 2.35]}}, {"hop": "climbed", "top_eV": 7.21, "images_height_A": [-1.54, -1.57, -1.66, -1.76, -1.94, -2.08, -2.25, -2.46, -2.64, -2.71], "images_eV": [3.93, 4.13, 4.97, 6.47, 6.61, 6.6, 6.91, 7.21, 6.91, 6.78], "images_cell_moment_muB": [0.0, 0.0, 0.0, 2.0, 0.0, 0.0, 0.0, 0.0, 0.0, 0.0]}, {"minimum_eV": 6.78, "height_A": -2.71, "nearest_neighbours_A": {"Se": [2.12], "W": [2.57]}}, {"hop": "climbed", "top_eV": 6.94, "images_height_A": [-2.71, -3.18, -3.42, -3.62, -3.71, -3.76, -3.77], "images_eV": [6.78, 6.94, 6.62, 5.79, 5.19, 4.9, 4.82], "images_cell_moment_muB": [0.0, 0.0, 0.0, 0.0, 0.0, 0.0, 0.0]}, {"minimum_eV": 4.82, "height_A": -3.77, "nearest_neighbours_A": {"Se": [2.09]}}], "crosses_this_far_from_the_axis_A": 0.0, "higher_paths_tops_eV": [7.58, 7.73]}, "structures": {"about": "Cartesian positions in Å, from r²SCAN+rVV10, of the guest and then of 24 of the sheet's atoms about its way.", "cell": [[14.869, 8.585, 0.0], [-14.869, 8.585, 0.0], [0.0, 0.0, 17.0]], "empty": ["W 3.27 -1.89 -0.04", "W 1.53 0.89 -0.10", "Se 3.18 0.00 1.61", "Se 3.29 0.02 -1.70", "Se -4.94 2.85 1.68", "W -1.53 0.89 -0.10", "Se 0.00 0.00 -1.87", "W -3.29 3.79 0.00", "Se -1.59 2.75 1.61", "Se -1.66 2.84 -1.70", "W 0.00 3.77 -0.04", "Se 1.59 2.75 1.61", "Se 1.66 2.84 -1.70", "Se 0.00 5.67 1.66", "W 3.29 3.79 0.00", "W -3.27 -1.89 -0.04", "Se -1.59 -2.76 1.61", "Se -1.62 -2.86 -1.70", "W 0.00 -1.77 -0.10", "Se 1.59 -2.76 1.61", "Se 1.62 -2.86 -1.70", "W -4.93 0.96 0.00", "Se -3.18 0.00 1.61", "Se -3.29 0.02 -1.70"], "landing_from_above": ["S 0.00 0.00 1.47", "W 3.30 -1.91 -0.01", "W 1.63 0.94 -0.03", "Se 3.28 0.00 1.65", "Se 3.31 0.00 -1.67", "Se -4.95 2.86 1.67", "W -1.63 0.94 -0.03", "Se 0.00 0.00 -1.73", "W -3.30 3.81 0.00", "Se -1.64 2.84 1.65", "Se -1.65 2.86 -1.67", "W 0.00 3.81 -0.01", "Se 1.64 2.84 1.65", "Se 1.65 2.86 -1.67", "Se 0.00 5.71 1.66", "W 3.30 3.81 0.00", "W -3.30 -1.91 -0.01", "Se -1.64 -2.84 1.65", "Se -1.65 -2.86 -1.67", "W 0.00 -1.88 -0.03", "Se 1.64 -2.84 1.65", "Se 1.65 -2.86 -1.67", "W -4.95 0.95 0.00", "Se -3.28 0.00 1.65", "Se -3.31 0.00 -1.67"], "landing_from_below": ["S 0.00 0.01 -3.81", "W 3.26 -1.88 -0.03", "W 1.59 0.92 -0.08", "Se 3.21 0.00 1.63", "Se 3.30 0.02 -1.70", "Se -4.94 2.85 1.67", "W -1.59 0.92 -0.08", "Se 0.00 0.00 -1.72", "W -3.29 3.80 0.00", "Se -1.60 2.78 1.63", "Se -1.67 2.84 -1.70", "W 0.00 3.77 -0.03", "Se 1.60 2.78 1.63", "Se 1.67 2.84 -1.70", "Se 0.00 5.67 1.65", "W 3.29 3.80 0.00", "W -3.26 -1.88 -0.03", "Se -1.60 -2.78 1.63", "Se -1.63 -2.87 -1.70", "W 0.00 -1.84 -0.09", "Se 1.60 -2.78 1.63", "Se 1.63 -2.87 -1.70", "W -4.93 0.95 0.00", "Se -3.21 0.00 1.63", "Se -3.30 0.02 -1.70"], "top_of_the_path": ["S -0.56 0.98 -2.57", "W 3.30 -1.92 -0.08", "W 1.41 0.82 -0.33", "Se 3.05 0.03 1.47", "Se 3.34 0.01 -1.75", "Se -4.96 2.84 1.74", "W -1.54 1.02 -0.29", "Se 0.56 -0.86 -2.68", "W -3.36 3.86 0.06", "Se -1.60 2.76 1.56", "Se -1.79 3.09 -1.71", "W -0.03 3.84 -0.08", "Se 1.54 2.64 1.47", "Se 1.65 2.89 -1.76", "Se 0.00 5.66 1.70", "W 3.28 3.79 -0.02", "W -3.24 -1.86 -0.13", "Se -1.53 -2.68 1.51", "Se -1.62 -2.93 -1.76", "W 0.10 -1.82 -0.28", "Se 1.58 -2.74 1.56", "Se 1.77 -3.07 -1.72", "W -4.95 0.99 0.01", "Se -3.10 0.04 1.50", "Se -3.37 0.09 -1.75"]}, "run_times": ["r²SCAN+rVV10 relaxations of the perfect sheet's unit in VASP, at eight lattice constants (3 atoms): 619 s on 32 vCPUs (AMD EPYC).", "r²SCAN+rVV10 relaxation in VASP, with any trials of other spin states, 15 runs (80 to 81 atoms): 667 to 14,422 s each on 32 vCPUs (AMD EPYC, Intel Xeon).", "a search for resting places and paths, by the learned potential PET-MAD-S 1.6 (81 atoms): 1,370 s on 8 vCPUs (Intel Xeon).", "r²SCAN+rVV10 relaxation of one image across its path, in VASP, 57 runs (81 atoms): 1,245 to 12,162 s each on 16 vCPUs (AMD EPYC, Intel Xeon).", "r²SCAN+rVV10 search for a saddle in VASP, with the guest's vibrations and any trials of other spin states there, 10 runs (81 atoms): 2,638 to 6,276 s each on 32 vCPUs (AMD EPYC, Intel Xeon).", "r²SCAN+rVV10 search for the lowest crossing of two spin states, in VASP (81 atoms): 14,874 s on 32 vCPUs (AMD EPYC).", "r²SCAN+rVV10 search for a saddle in VASP, which didn't settle (81 atoms): 7,465 s on 32 vCPUs (AMD EPYC).", "single points in VASP, with any trials of other spin states, by r²SCAN+rVV10, rev-vdW-DF2, RPBE+D3(0), 5 runs (1 to 81 atoms): 1,037 to 11,363 s each on 16 vCPUs (AMD EPYC, Intel Xeon).", "single points in VASP, with any trials of other spin states, by r²SCAN+rVV10, HSE06+D3(BJ), 4 runs (80 to 81 atoms): 2,346 to 8,141 s each on 32 vCPUs (AMD EPYC, Intel Xeon).", "single points in VASP, with any trials of other spin states, by r²SCAN+rVV10 (80 atoms): 2,776 s on 16 vCPUs (AMD EPYC).", "the guest's vibrations by finite differences, in r²SCAN+rVV10, in VASP (81 atoms): 1,712 s on 16 vCPUs (AMD EPYC).", "single points of the free guest in VASP, with no result as it ran out of memory: 717 s on 8 vCPUs (Intel Xeon).", "single points in VASP, with any trials of other spin states, by r²SCAN+rVV10, HSE06+D3(BJ) (1 atoms): 791 s on 8 vCPUs (Intel Xeon).", "single points in VASP, with any trials of other spin states, by r²SCAN+rVV10 (1 atoms): 139 s on 8 vCPUs (AMD EPYC)."]}